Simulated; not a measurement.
{"formula": "HfGe2", "space_group": "Cmcm", "property": "core-level shift in X-ray photoemission", "of": {"line": "Hf 4f", "reference": "hafnium, in space group 194"}, "method": {"name": "r²SCAN without spin–orbit coupling, with a core electron lifted to the Fermi level on one atom in a supercell of 54 atoms, and the valence electrons relaxed (ΔSCF). Our own script subtracts the reference crystal's result", "program": "VASP 6.6.1", "known_error": "In our tests on 43 lines of metals it missed the measured shifts by 0.3 eV on average, and Pd's and Pt's in intermetallics were about 0.6 too high."}, "notes": ["A positive shift is a higher binding energy than the reference's. The initial-state part is from the level's depth in the ground state, and the screening part is positive where the hole is screened less well than in the reference. Satellites, vibrations and surfaces are left out.", "The level's depth is from the crystal's own cell, and the screening part from two runs of the supercell with the same settings, with the hole and without. There the hole's atom is a species of its own, and the others may have softer PAW files.", "The reference was calculated at its measured structure."], "structure": {"cell": {"a": 3.788, "b": 15.047, "c": 3.746}, "sites": [["Hf", "4c", 0, 0.1065, 0.25], ["Ge", "4c", 0, 0.4409, 0.25], ["Ge", "4c", 0, 0.7498, 0.25]], "relaxed_in": "r²SCAN", "starting_structure": "a measured one from the Crystallography Open Database"}, "values": {"binding_energy_from_the_fermi_level_eV": 14.96, "binding_energy_shift_eV": 0.76, "initial_state_part_eV": 0.69, "screening_part_eV": 0.07, "counted_from": "the Fermi level", "reference_counted_from": "the Fermi level"}, "ground_state": {"method": "r²SCAN", "program": "our DFT code", "energy_above_hull_meV_per_atom": 0, "magnetic_order": "none"}, "run_times": {"this_property": ["VASP, r²SCAN ground state with its core levels, 2 runs: 29 s (2 atoms, 5,733 k-points) and 95 s (6 atoms, 800 k-points) on 16 vCPUs (AMD EPYC).", "VASP, r²SCAN ΔSCF core-level binding energy from a ground state and a core-hole run, 2 runs: 8.0 min (36 atoms, 48 k-points) and 11 min (54 atoms, 36 k-points) on 16 vCPUs (AMD EPYC).", "Together these used 5.5 vCPU-hours.", "Its runs, timed or not, include those on its reference."]}}